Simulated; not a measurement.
{"what": "the Si 2p and O 1s XPS lines at a defect", "defect": "Si in place of Hf", "place": "3.6 Å from the electrode's outer plane at interface 1, in the monoclinic HfO₂", "stack": "monoclinic HfO₂(010) between TiN(001) electrodes with 3.7 more O per nm²", "series": ["XPS lines: Impurities in place of the oxide's cation at interface 1, in a stack of monoclinic HfO₂(010) between TiN(001) electrodes with 3.7 more O per nm², by the element", "XPS lines: Si in place of the oxide's cation at the interface, for monoclinic HfO₂ between electrodes, by the electrode"], "model": "The clean cell has 296 atoms and an area of 107 Å², with sides of 10.6 and 10.7 Å. It repeats the electrode and the oxide with no vacuum, so it's a shorted capacitor with two interfaces, whose outer planes of metal are 21.8 Å apart. The electrode is 5 atomic planes of rock-salt TiN(001). It's strained by +2.5% and −3.0% in the plane, to fit the oxide, which has r²SCAN's lattice. The oxide has 4 O atoms beyond its formula for each interface. From interface 1 to 2, its planes of 8 cations have 12, 16, 16, 16, 16, 16, 16 and 12 O atoms before, between and after them. The learned potential PET-MAD annealed its faces from 2200 K, with springs that kept the electrode whole and the layers from mixing. r²SCAN took the lowest of 3 such stacks, tried 14 local disturbances on it (none of the last round lowered it by over 0.06 eV), and relaxed its atoms and period. It is one model, and a real interface has many structures. ", "method": "XPS binding energies by ΔSCF in VASP 6.6.1, with plane waves to 420 eV and PAW potentials, in the meta-GGA r²SCAN, the meta-GGA LAK and the GGA PBEsol, each self-consistent. A binding energy is the total energy with one core electron taken from one atom, less the ground state's, with the atoms held. The valence electrons relax about the hole. The hole is spherical and has no spin, and the other core electrons are frozen, so there are no multiplets, spin–orbit splittings, satellites or widths. The structures were relaxed beforehand in our DFT code's r²SCAN. The runs have the one k-point (¼, ¼, 0), 0.2 eV of Gaussian smearing and no spin. The electron goes to the Fermi level, so the cell stays neutral. The hole's periodic images are removed by this study's own model of a Gaussian charge between grounded plates, with the oxide's calculated optical permittivity. The metal's electrons screen the hole, partly on its own atom, whose gain is counted in the bands within about 1 eV of the Fermi level. Holes are made only in the metal and within about 5.5 Å of it, since in so small a cell a further one and its images can pull the oxide's conduction band down to the Fermi level. The defect has the lowest form that a search found near its site, from starts that were built by rule or proposed by learned potentials. It's named as it was built, and its bonds show what it became. Only a few of the added and near atoms have a hole. Most near ones were picked for a bond to an added atom or for the largest change of their potential in our DFT code, so they aren't typical. The Fermi level sets its charge. Its own images are removed by that model too, with the static permittivity and a charge that is fitted to the far atoms' levels. The PAW files are Hf_sv_GW, N, O, Si_GW and Ti_sv. Where mixing didn't settle, a run went on by direct minimisation, and any error from FEXCP is that first try's.", "known_errors": "Against measurements, this study's HSE06 values (r²SCAN's at metals) were off on average by 0.32 eV (28.4%) in 55 shifts of atoms at interfaces or defects (with the right sign in 50 of the 51 of 0.3 eV or more), 0.33 eV (12.1%) in 16 shifts between layers (with the right sign in 16 of the 16 of 0.3 eV or more) and 0.42 eV (42% of a typical shift of 1 eV) in 38 lines counted from another element's or from a metal's Fermi level. Our marks are 25% with nine right signs in ten for each of the first two groups, and 0.5 eV for the third. By those, the first misses. Without GeO₂'s values, whose miss led us to change Ge's PAW file, the first group was 0.29 eV (26.6%) off, and the first misses. 49 more measured values have no calculated one. A measured peak's assignment to a bonding is itself often inferred, and some were measured on another shell, as Ga's and Ge's 3d. Of the shifts in the first two groups, Si's 36 were 0.20 eV (10.8%) off; O's 12 were 0.50 eV (32.1%) off. As a test of the frozen core, HSE06's shifts between gas molecules were set against all-electron ΔSCF in PySCF: Si 2p was, on average over 5 shifts, 0.26 eV (12%) too large; O 1s was, on average over 15 shifts, 0.02 eV (1%) off. The oxide's binding energies include this model's interface dipole, and are probably too high: against 18 measurements, such stacks' barriers for electrons in our DFT code's HSE06 were 0.8 eV off on average (25%) with oxidised interfaces and 1.3 eV (42%) with stoichiometric ones, mostly too low. In r²SCAN, in two stacks on Ru, a 4 × 4 mesh of k-points lowered the metal's line by 0.12 to 0.13 eV, which can be most of a metal atom's shift, and six of the oxide's by up to 0.06 eV (6% of a shift of 1 eV). In four stacks, twice the area moved eight of the oxide's lines by −0.07 to +0.12 eV. It raised most those whose hole draws part of an electron into the oxide, as happens where the barrier is low. ", "notes": ["With the defect, 4 bonds beyond the defect's own atoms have formed or broken, so the changes include a rearrangement of the stack."], "conventions": "A shift is positive where the binding energy is higher, and counts from a layer's mean line in the clean stack: O 1s from that of the monoclinic HfO₂(010). A mean line is that of the layer's regular inner atoms, with their mean initial state and the mean screening of up to three of them. In the oxide they are those 3 to 5.5 Å from the metal, which screens them more than it would a thick film, and so unevenly that this zero is uncertain by a few tenths of an eV. A shift's initial-state part is that of the core's Kohn–Sham level in the ground state, and its final-state part is the rest, which comes from how the hole is screened. Each binding energy is calculated as a difference from the same line in a gas, and put on an absolute scale by the measured Si 2p at 107.3 eV in SiH₄ (as given in Ozaki, arXiv:1607.05544, 2016) and O 1s at 539.9 eV in H₂O (as given in Huang, J. Chem. Theory Comput., 20, 7990, 2024). A shift uses no measured value. Bader charges are our DFT code's, in r²SCAN, without the hole. Atoms keep their numbers in the clean stack. A depth counts from the plane that divides two layers, which an interface's own atoms can lie on either side of. Added atoms follow the last. A change is an atom's binding energy with the defect, less its own in the clean stack. Places in Å count from the defect's centre, with z across the layers.", "mean_lines_of_the_clean_stack": [{"line": "O 1s", "layer": "monoclinic HfO₂(010)", "inner_atoms": 32, "of_which_a_hole_counts_in_the_mean": 3, "shift_eV": "the zero", "O 1s binding energy from the Fermi level, eV": {"r²SCAN": 530.87, "LAK": 530.89, "PBEsol": 530.91}, "standard_deviation_of_their_initial_state_shifts_in_PBEsol_eV": 0.19, "part of the line that is screening by the other layers, in the continuum model, eV": -0.27}], "the_same_atoms_in_the_clean_stack": [{"atom": "O143", "place": "4.3 Å into the monoclinic HfO₂(010) from the electrode's outer plane at interface 1", "bonds_angstrom": {"Hf153": 2.154, "Hf133": 2.162, "Hf131": 2.251, "Hf159": 2.404}, "bader_charge": -1.39, "O 1s shift, eV": {"r²SCAN": 0.25, "LAK": 0.26, "PBEsol": 0.24}, "parts_of_PBEsol's_shift_eV": {"initial_state": 0.31, "final_state": -0.07}, "O 1s binding energy from the Fermi level, eV": {"r²SCAN": 531.13, "LAK": 531.15, "PBEsol": 531.15}, "its_gain_of_electrons_with_the_hole_in_r²SCAN": 0.0}, {"atom": "O147", "place": "4.4 Å into the monoclinic HfO₂(010) from the electrode's outer plane at interface 1", "bonds_angstrom": {"Hf160": 2.101, "Hf131": 2.189, "Hf153": 2.248, "Hf134": 2.257}, "bader_charge": -1.38, "O 1s shift, eV": {"r²SCAN": 0.07, "LAK": 0.06, "PBEsol": 0.07}, "parts_of_PBEsol's_shift_eV": {"initial_state": 0.08, "final_state": -0.01}, "O 1s binding energy from the Fermi level, eV": {"r²SCAN": 530.95, "LAK": 530.95, "PBEsol": 530.98}, "its_gain_of_electrons_with_the_hole_in_r²SCAN": 0.0}], "with_the_defect": [{"place": "3.6 Å into the monoclinic HfO₂(010) from the electrode's outer plane at interface 1", "new_bonds_angstrom": {"N116–Hf130": 2.49, "O121–Si297": 1.61, "O126–Hf130": 2.25, "Hf129–O292": 2.46, "O139–Si297": 1.63, "O143–Si297": 1.68, "O147–Si297": 1.69}, "broken_bonds_angstrom": {"Hf130–O149": 3.29}, "atoms_with_a_hole": [{"atom": "Si297", "which": "added", "place": "3.6 Å into the monoclinic HfO₂(010) from the electrode's outer plane at interface 1", "bonds_angstrom": {"O121": 1.613, "O139": 1.627, "O143": 1.685, "O147": 1.688}, "bader_charge": 3.31, "Si 2p binding energy from the Fermi level, eV": {"r²SCAN": 103.0, "LAK": 103.19, "PBEsol": 102.72}, "its_gain_of_electrons_with_the_hole_in_r²SCAN": 0.01}, {"atom": "O143", "which": "bonded to the added Si", "place": "4.3 Å into the monoclinic HfO₂(010) from the electrode's outer plane at interface 1", "bonds_angstrom": {"Si297": 1.685, "Hf153": 2.219, "Hf159": 2.324, "Hf133": 2.459}, "bader_charge": -1.55, "O 1s shift, eV": {"r²SCAN": 1.26, "LAK": 1.31, "PBEsol": 1.18}, "parts_of_PBEsol's_shift_eV": {"initial_state": 0.81, "final_state": 0.37}, "O 1s binding energy from the Fermi level, eV": {"r²SCAN": 532.14, "LAK": 532.2, "PBEsol": 532.09}, "its_gain_of_electrons_with_the_hole_in_r²SCAN": 0.0, "change_eV": {"r²SCAN": 1.01, "LAK": 1.05, "PBEsol": 0.95}, "parts_of_PBEsol's_change_eV": {"initial_state": 0.51, "final_state": 0.44}}, {"atom": "O147", "which": "bonded to the added Si", "place": "4.2 Å into the monoclinic HfO₂(010) from the electrode's outer plane at interface 1", "bonds_angstrom": {"Si297": 1.688, "Hf160": 2.279, "Hf134": 2.392, "Hf153": 2.502}, "bader_charge": -1.55, "O 1s shift, eV": {"r²SCAN": 0.9, "LAK": 0.94, "PBEsol": 0.84}, "parts_of_PBEsol's_shift_eV": {"initial_state": 0.57, "final_state": 0.27}, "O 1s binding energy from the Fermi level, eV": {"r²SCAN": 531.77, "LAK": 531.83, "PBEsol": 531.75}, "its_gain_of_electrons_with_the_hole_in_r²SCAN": 0.0, "change_eV": {"r²SCAN": 0.82, "LAK": 0.88, "PBEsol": 0.76}, "parts_of_PBEsol's_change_eV": {"initial_state": 0.49, "final_state": 0.27}}], "near_atoms_angstrom": {"Si297": [0.0, 0.0, 0.0], "O121": [0.6, -0.16, -1.49], "O139": [-0.23, -1.51, 0.57], "O143": [1.13, 0.99, 0.76], "O147": [-1.36, 0.79, 0.62], "O126": [-0.99, 2.28, -1.63], "O151": [2.42, -1.44, 1.08], "O127": [-1.46, -2.01, -1.76], "Hf153": [-0.05, 2.45, 1.95], "O163": [0.9, -0.95, 3.04], "Hf155": [0.81, -2.7, 1.88], "Ti104": [0.89, -0.43, -3.31], "O152": [-2.84, -1.62, 1.1], "Hf159": [2.6, 0.17, 2.36], "Hf135": [-1.99, -2.91, -0.14], "Hf160": [-2.75, 0.1, 2.29], "Hf134": [-2.76, 2.34, -0.55]}, "PBEsol's initial-state changes of the near atoms' lines, with no hole, eV": {"O121 1s": 0.23, "O139 1s": 0.39, "O143 1s": 0.51, "O147 1s": 0.49, "O126 1s": -0.13, "O151 1s": 0.09, "O127 1s": -0.45, "Hf153 4f": 0.09, "O163 1s": 0.03, "Hf155 4f": 0.21, "Ti104 2p": 0.39, "O152 1s": 0.06, "Hf159 4f": 0.08, "Hf135 4f": -0.05, "Hf160 4f": 0.26, "Hf134 4f": -0.03}}], "agreement_of_the_functionals_on_the_changes": {"margin": 0.1, "all methods": {"on_each_atom's_sign": {"agree": 2, "disagree": 0}, "on_each_pair's_order": {"agree": 1, "disagree": 0}}, "LAK against r²SCAN": {"on_each_atom's_sign": {"agree": 2, "disagree": 0}, "on_each_pair's_order": {"agree": 1, "disagree": 0}, "mean_difference": 0.05, "mean_absolute_difference_as_percent_of_the_mean_size": 5.5, "mean_absolute_difference_in_changes_between_atoms_as_percent_of_their_mean_size": 10.5}, "PBEsol against r²SCAN": {"on_each_atom's_sign": {"agree": 2, "disagree": 0}, "on_each_pair's_order": {"agree": 1, "disagree": 0}, "mean_difference": -0.06, "mean_absolute_difference_as_percent_of_the_mean_size": 6.6, "mean_absolute_difference_in_changes_between_atoms_as_percent_of_their_mean_size": 0.0}}, "median minutes for one hole on 32 CPUs, with each functional starting from the last one's orbitals": {"PBEsol": 14.8, "r²SCAN": 9.4, "LAK": 15.2}, "run_times": ["single points of the ground state in VASP, in PBEsol, then r²SCAN, then LAK, 2 runs (296 atoms): 3,055 to 3,848 s each on 32 vCPUs (AMD EPYC).", "single points with a core hole in VASP, in PBEsol, then r²SCAN, then LAK, 8 runs (296 atoms): 1,651 to 4,457 s each on 32 vCPUs (AMD EPYC, Intel Xeon)."]}